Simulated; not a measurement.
{"formula": "BaAu6Zn", "space_group": "R-3m", "property": "relaxed structure and formation energy", "method": {"name": "r²SCAN", "program": "our DFT code", "known_error": "On alloys and other crystals with few anions or none in our tests, it missed measured formation enthalpies by 0.05 eV per atom and volumes by 1.5% on average. Its competing phases and elements may have used any of our builds. Put on one zero, their energies agreed within 0.13 meV per atom in nine of ten, but about one magnetic run in fifty ended in another state."}, "notes": ["A learned potential took the relaxation's first steps, and DFT finished it. No distortion of lower symmetry was looked for, except any that an order of spins or orbitals brings, so the crystal may be unstable against one.", "The values with spin–orbit coupling rest on a further run, with no atom moved. All the others leave it out. In our tests on six compounds, our DFT code and VASP differed by 0.01 eV per atom on average in the coupling's effect on the formation energy.", "The hull is built from a list of measured and predicted phases of these elements, in the same method. Most of those were relaxed by a learned potential and then loosely by DFT, which in a few left the potential's cell as it was.", "In our tests the cohesive energies of 22 transition metals missed by 0.4 eV per atom on average, and a compound carries its elements' errors in proportion.", "The states at the Fermi level are averaged over about 0.1 eV.", "The formation energy is relative to bcc Ba, fcc Au and hcp Zn.", "Our list of phases has no other structure of this formula, so none was compared."], "structure": {"cell": {"a": 6.913, "c": 13.035}, "sites": [["Ba", "3a", 0, 0, 0], ["Au", "18h", 0.133, 0.867, 0.23], ["Zn", "3b", 0, 0, 0.5]], "relaxed_in": "r²SCAN", "before_relaxation": {"source": "a calculated one from the Alexandria database", "space_group": "R-3m", "cell": {"a": 6.989, "c": 13.257}, "sites": [["Ba", "3a", 0, 0, 0], ["Au", "18h", 0.1329, 0.8671, 0.2306], ["Zn", "3b", 0, 0, 0.5]]}}, "values": {"formation_energy_eV_per_atom": -0.359, "energy_above_hull_meV_per_atom": 72, "cohesive_energy_eV_per_atom": 3.36, "band_gap_eV": 0.0, "states_at_fermi_level_per_eV_per_atom": 0.27, "unenhanced_sommerfeld_coefficient_mJ_per_K2_per_mol_of_atoms": 0.63, "density_g_per_cm3": 12.78, "volume_Å3_per_atom": 22.48, "magnetic_order": "none", "formation_energy_with_spin_orbit_eV_per_atom": -0.348, "band_gap_with_spin_orbit_eV": 0.0, "states_at_fermi_level_with_spin_orbit_per_eV_per_atom": 0.28, "dimensions_of_bonding": 3, "is_polar": false, "nearest_neighbours_Å": {"Au–Zn": 2.54, "Ba–Au": 3.39}, "neighbours": {"Ba": "18 Au (6 at 3.39 and 12 at 3.73 Å)", "Au": "1 Zn at 2.54 Å, 5 Au (2 at 2.76, 1 at 2.81 and 2 at 2.91 Å) and 3 Ba (1 at 3.39 and 2 at 3.73 Å)", "Zn": "6 Au at 2.54 Å"}, "lowest_mixture_of_other_formulas": [{"formula": "BaAu5", "space_group": "P6/mmm", "share_of_atoms": 0.5, "formation_energy_eV_per_atom": -0.486, "structure_is_from": "the Materials Project"}, {"formula": "BaAu5Zn2", "space_group": "Pnma", "share_of_atoms": 0.333, "formation_energy_eV_per_atom": -0.489, "structure_is_by_analogy": true}, {"formula": "Au3Zn", "space_group": "Cmce", "share_of_atoms": 0.167, "formation_energy_eV_per_atom": -0.149, "structure_is_from": "the Materials Project"}], "energy_above_that_mixture_meV_per_atom": 72}, "notes_on_the_results": {"notes": ["No lower state came from starting with parallel spins.", "Its electrons could fill whole bands, but these overlap the next by at least 1.19 eV."]}, "run_times": {"relaxation_and_ground_state": ["The learned potential PET-MAD, first guess at the structure, which DFT may not use (8 atoms): 10 s on 4 vCPUs (AMD EPYC).", "Our DFT code, r²SCAN single point, 5 runs (8 atoms): from 10 s (175 k-points, light settings) to 25 s (676 k-points) on 4 vCPUs (Intel Xeon), summing to 79 s.", "Our DFT code, r²SCAN relaxation (8 atoms, 243 k-points, 5 steps): 12 s on 16 vCPUs (Intel Xeon).", "Our DFT code, r²SCAN single point with band energies (8 atoms, 7×7×7 k-mesh, bands at 162 k-points): 20 s on 16 vCPUs (Intel Xeon).", "Our DFT code, r²SCAN single point with density of states (8 atoms, 5×5×5 k-mesh, 10×10×10 k-mesh for the density of states): 22 s on 4 vCPUs (Intel Xeon).", "Our DFT code, r²SCAN+SOC single point with density of states (8 atoms, 5×5×5 k-mesh, 10×10×10 k-mesh for the density of states): 31 s on 16 vCPUs (Intel Xeon).", "Together these used 24 vCPU-minutes."]}}